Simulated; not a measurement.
{"formula": "InNb(PO4)2", "space_group": "C2/m", "property": "refractive index and optical absorption", "method": {"name": "r²SCAN by independent particles, moved to HSE06's gap, without excitons, local fields, phonons or spin–orbit coupling", "program": "dft", "known_error": "In our tests on 54 crystals with direct gaps over 1.2 eV, it missed the refractive index measured below the gap by 3% on average, while Abbe numbers were about a quarter too high, and absorption near the edge was often only half the measured."}, "notes": ["The onsets share the error of HSE06's gap. In our tests on 25 oxides of early transition metals to which it gave 2 to 4 eV, HSE06 missed the measured gap, mostly an edge of absorption, by 0.4 eV on average, and was usually too wide.", "Coordinates of k are in the reciprocal axes of the conventional cell.", "The remaining notes are on the crystal's structure and ground state.", "The gap in r²SCAN is typically 20 to 30% too narrow, by our tests."], "values": {"refractive_index_at_long_wavelengths": 1.89, "electronic_permittivity": 3.58, "refractive_index_at_589_nm": 1.97, "refractive_index_at_589_nm_by_polarisation": {"along b": 1.93, "at 17° from a": 1.95, "at 19° from c": 2.02}, "birefringence_at_long_wavelengths": 0.058, "birefringence_at_589_nm": 0.086, "abbe_number": 13, "onset_of_direct_absorption_at_1_per_μm_eV": 2.96, "onset_above_band_gap_eV": 0.23, "onset_of_direct_absorption_at_10_per_μm_eV": 4.26, "direct_absorption_at_589_nm_per_μm": 0, "efficiency_of_an_ideal_solar_cell_0.5_μm_thick_by_direct_absorption_percent": 5.3}, "structure": {"cell": {"a": 8.609, "b": 5.254, "c": 8.346, "beta": 91.72}, "sites": [["In", "2a", 0, 0, 0], ["Nb", "2c", 0, 0, 0.5], ["P", "4i", 0.353, 0, 0.7043], ["O", "4i", 0.2134, 0, 0.5805], ["O", "4i", 0.3067, 0, 0.8735], ["O", "8j", 0.0479, 0.2636, 0.3398]], "relaxed_in": "r²SCAN", "starting_structure": "a calculated one, made by putting other elements into a structure from the Materials Project or the Crystallography Open Database and relaxing it with the learned potential PET-OMat"}, "ground_state": {"method": "r²SCAN", "program": "dft", "energy_above_hull_meV_per_atom": 78, "magnetic_order": "none"}, "notes_on_the_results": {"notes": ["Every transition is moved up by 0.65 eV, which makes the least direct gap 2.77 eV, as in HSE06. The band gap in HSE06 is 2.73 eV, and without phonons nothing is absorbed between the two.", "The transition across r²SCAN's least direct gap, at the zone-boundary point k = (1, 0, −0.5), is weak: its Kane energy 2|p|²/m is 0.13 eV, as a mean over polarisations. The first transition at that point whose mean Kane energy is 1 eV or more lies 2.13 eV higher.", "Some polarisation reaches 1 per μm at 2.80 eV, and at 3.18 eV all of them do, a spread of 0.38 eV. The first polarisation lies at 22° from c and the last along b, 90° apart.", "Up to 10 eV, the mean ε₂, smoothed by 0.1 eV, has 5 peaks, of which the lowest in energy and the most prominent are 0.81 at 3.3 eV, 4.0 at 5.0 eV, 4.6 at 5.9 eV and 2.1 at 8.7 eV.", "Sunlight (AM1.5G) offers 3.8 mA/cm² above the band gap of 2.73 eV, of which a film 500 nm thick on a mirror, with no reflection at its front, absorbs 2.4. With only the radiative loss of a perfect absorber with that gap, a film's efficiency would be 5.3%."]}, "run_times": {"this_property": ["HSE06 single point with band energies (12 atoms, 63 k-points, bands at 6 k-points): 19 s on 16 vCPUs (AMD EPYC).", "r²SCAN single point with independent-particle optics (12 atoms, 96 k-points, 48-point k-mesh for the optics, 87 bands, k·p interpolation between the k-points): 45 s on 4 vCPUs (AMD EPYC).", "r²SCAN single point with independent-particle optics (12 atoms, 96 k-points, 1 k-point for the optics, 24 empty bands): 12 s on 4 vCPUs (AMD EPYC).", "Together these used 8.9 vCPU-minutes."]}}